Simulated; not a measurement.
{"material": "amorphous ZrO₂", "defect": "Nb in place of Zr", "method": "These results are calculated by density functional theory, in the hybrid HSE06 unless a key names another functional. The film is modelled by 6 periodic cells, with no surface, which were chosen from 12 for a low energy and a wide gap. First the learned potential PET-MAD-S 1.6 quenched them from the melt at about 70 K/ps, with springs to keep hot anions from pairing. r²SCAN then aged each by keeping whichever of over 100 local disturbances lowered it, and r²SCAN+rVV10 relaxed it to zero stress. Plain r²SCAN then relaxed its atoms once more. Each site is a random Zr atom of a cell. The film only relaxes about the defect, and isn't melted or annealed with it, so an impurity that was there during growth may be bonded otherwise. Our plane-wave PAW DFT code relaxed each charge at fixed volume and spin, first in r²SCAN (500 eV) from distorted starts and from the neighbouring charges' structures, and then in HSE06 (450 eV) from the best of those, at Γ. Spin–orbit coupling and zero-point motion are left out. Charged cells have Kumagai and Oba's correction, and vertical levels that of Gake et al., both in our own code, with the film's dielectric constants from perturbation theory in r²SCAN, at Γ in one to three of its cells.", "known_error": "In our tests, mostly on vacancies, H and main-group guests in oxides and nitrides, a site's thermodynamic level in HSE06 moved by 0.05 eV in VASP at the same structures (root mean square), by 0.2 in a cell four times as large, and by 0.2 with 60% more starts, which moved a mean of six sites by 0.1. Most hardly moved, and a few by 1 eV or more. Those starts moved HSE06's vertical levels by 0.4 eV, and formation energies in both HSE06 and r²SCAN by 0.2, apart from two sites in Si₃N₄. Where we compared them, HSE06's gaps of such cells lay from about 1.5 eV under measured ones (SiO₂ and AlN) to about 1 over (Nb₂O₅), so whether a level near an edge is in a real film's gap isn't settled.", "check_against_measurements": "In HSE06, eleven vertical levels in amorphous oxides were 0.9 eV from measured absorption, photoemission and detrapping energies (root mean square), which misses our bar of 0.6, though an absorption also has the attraction that these leave out. The error in a change was 1.2 eV, against 2.1 for predicting none. HSE06's thermodynamic levels in two silicate glasses failed against redox potentials in melts: under 80% of pairs were in order, and changes were worse than predicting none. A melt compensates each charge and these cells don't, and the errors follow the defect's charge, by about 1 eV for each unit.", "definitions": "A level is the Fermi level at which two relaxed charges are equal in energy, whatever barrier lies between them. A vertical level keeps the atoms of its first charge, and has no attraction between electron and hole. Each method's edges are its own highest filled and lowest empty levels of the same cell with nothing added. They can be tail states, and they and the film's own traps can lie on the miscoordinated atoms that a fast quench leaves. U is the level at which a charge gains an electron less that at which it loses one. It is given only at sites where every carrier is on or beside the defect, and the spin on the Nb changes in both steps with no bond between anions made or broken, so its mean needn't be the difference of the mean levels. A carrier counts as spread if under about half of it lies in a sphere of 15 atoms' volume. So small a cell can't hold a shallow, hydrogen-like state. A state with no unpaired electron is spin-restricted. Each method has its own state of each charge, which is the lowest that it found, except that one with a spread carrier has to be 0.7 eV lower to count, and one with a carrier trapped elsewhere 0.5 eV. Charges that weren't tried can be lower, as the film itself can trap further carriers. A bond is any contact within 0.45 Å of the covalent radii's sum that no third atom bridges at over 80°. Formation energies have the Fermi level at the method's own valence edge, and exchange atoms with bcc Nb and ω-Zr. They leave out what the glass itself gained, where undoing the defect shows a gain. If the Nb held all the change, its formal valence would be the charge plus 4. An atom's spin or share is that in its Voronoi cell.", "charges_tried": ["+1", "0", "−1"], "site": "2 of 6", "place_angstrom": [8.09, 9.03, 5.37], "bonds_of_the_Zr_that_was_there_in_r2scan": "O at 2.08, O at 2.09, O at 2.11, O at 2.11, O at 2.15, O at 2.19, O at 2.37 Å", "the_host_cells_atoms_by_number_of_bonds_in_r2scan": {"O": {"2": 3, "3": 43, "4": 26}, "Zr": {"5": 1, "6": 15, "7": 16, "8": 4}}, "structure_before_relaxing_made_from_the_r2scan_host": {"lattice_angstrom": [[10.861, 0.151, -0.11], [0.15, 10.76, 0.045], [-0.113, 0.045, 11.464]], "positions_angstrom": {"O1": [0.73, 4.31, 7.29], "O2": [6.19, 6.11, 2.67], "O3": [8.78, 1.59, 7.95], "O4": [4.35, 8.71, 2.46], "O5": [4.2, 3.57, 3.59], "O6": [9.13, 3.8, 9.23], "O7": [7.6, 9.47, 9.8], "O8": [1.07, 7.69, 3.89], "O9": [5.86, 8.81, 6.15], "O10": [7.68, 1.45, 10.52], "O11": [7.83, 4.8, 4.19], "O12": [6.76, 4.52, 10.33], "O13": [4.13, 9.44, 11.27], "O14": [4.54, 1.29, 11.32], "O15": [1.92, 7.58, 10.97], "O16": [0.41, 2.26, 9.18], "O17": [2.06, 2.89, 0.31], "O18": [6.11, 3.83, 1.19], "O19": [1.89, 5.22, 5.14], "O20": [6.24, 3.5, 5.52], "O21": [0.19, 0.56, 0.43], "O22": [4.6, 7.07, 7.99], "O23": [7.41, 7.14, 4.8], "O24": [0.77, 10.2, 3.79], "O25": [3.66, 10.44, 4.67], "O26": [0.07, 10.2, 6.84], "O27": [3.08, 10.4, 7.68], "O28": [3.69, 4.33, 6.91], "O29": [3.76, 1.9, 5.94], "O30": [10.2, -0.07, 9.42], "O31": [2.92, 2.02, 8.66], "O32": [1.68, 2.32, 4.25], "O33": [6.6, 6.89, 9.81], "O34": [0.8, 1.76, 6.66], "O35": [5.22, 6.02, 5.3], "O36": [10.17, 5.62, 4.28], "O37": [10.24, 1.79, 2.98], "O38": [8.07, 9.63, 7.39], "O39": [2.84, 6.3, 2.16], "O40": [9.06, 10.29, 1.9], "O41": [8.75, 6.04, 10.92], "O42": [6.71, 9.46, 3.83], "O43": [2.85, 5.44, 9.22], "O44": [2.15, 10.86, 10.16], "O45": [7.63, 2.49, 3.04], "O46": [9.8, 7.99, 6.16], "O47": [0.65, 5.04, 10.47], "O48": [8.58, 4.92, 1.79], "O49": [0.96, 8.74, 9.03], "O50": [7.55, 6.92, 7.42], "O51": [1.6, 6.89, 7.17], "O52": [6.26, 4.65, 7.89], "O53": [5.37, 1.07, 2.92], "O54": [9.03, 4.99, 6.86], "O55": [10.57, 6.73, 1.85], "O56": [10.1, 6.87, 8.51], "O57": [10.09, 3.06, 0.39], "O58": [6.09, 0.96, 6.67], "O59": [9.24, 8.35, 3.64], "O60": [0.41, 4.04, 2.4], "O61": [6.71, 10.44, 1.16], "O62": [7.72, 7.58, 1.28], "O63": [10.16, 8.82, 0.2], "O64": [8.83, 10.87, 4.72], "O65": [4.8, 6.33, 11.43], "O66": [9.67, 2.81, 5.3], "O67": [4.3, 3.73, 10.22], "O68": [3.55, 7.81, 4.91], "O69": [1.77, 8.99, 1.58], "O70": [2.76, 0.76, 2.15], "O71": [5.67, 1.89, 8.96], "O72": [5.43, 10.08, 8.53], "Zr73": [6.92, 5.76, 0.53], "Zr74": [5.48, 7.71, 4.08], "Zr75": [2.1, 3.29, 6.04], "Zr76": [3.45, 6.35, 6.39], "Zr77": [9.7, 1.86, 10.3], "Zr78": [2.2, 3.52, 9.95], "Zr79": [5.98, 2.73, 10.94], "Zr80": [10.01, 8.99, 7.95], "Zr81": [4.66, 10.47, 6.44], "Zr82": [8.51, 6.56, 3.11], "Zr83": [-0.11, 6.03, 6.3], "Zr84": [7.44, 0.43, 2.96], "Zr85": [0.94, 1.93, 1.68], "Zr86": [8.24, 5.58, 8.99], "Zr87": [4.92, 5.52, 9.45], "Zr88": [8.14, 9.26, 0.3], "Zr89": [9.41, 3.56, 3.41], "Zr90": [4.7, 10.61, 1.38], "Zr91": [6.38, 8.25, 8.31], "Zr92": [7.22, 0.53, 8.55], "Zr93": [1.25, 6.65, 9.27], "Zr94": [5.25, 2.88, 7.09], "Zr95": [7.05, 5.39, 6.02], "Zr96": [2.51, 9.1, 3.61], "Zr97": [10.63, 8.91, 2.32], "Zr98": [10.33, 5.08, 0.46], "Zr99": [10.6, 0.93, 4.9], "Zr100": [3.9, 0.38, 9.58], "Zr101": [9.94, 3.18, 7.4], "Zr102": [0.9, 9.53, 11.03], "Zr103": [3.56, 7.54, 0.77], "Zr104": [1.12, 0.43, 8.23], "Zr105": [6.09, 3.96, 3.24], "Zr106": [1.28, 5.77, 3.23], "Zr107": [3.61, 1.68, 3.81], "Nb108": [8.09, 9.03, 5.37]}}, "gap_in_hse06_ev": 5.35, "gap_in_r2scan_ev": 4.2, "levels": [{"charges": "+1/0", "above_valence_edge_in_hse06_ev": 3.88, "below_conduction_edge_in_hse06_ev": 1.47, "above_valence_edge_in_r2scan_ev": 3.25}, {"charges": "0/−1", "above_valence_edge_in_hse06_ev": 4.6, "below_conduction_edge_in_hse06_ev": 0.75, "above_valence_edge_in_r2scan_ev": 3.8}], "vertical_levels": [{"from_charge": "+1", "to_charge": "0", "above_valence_edge_in_hse06_ev": 4.79, "below_conduction_edge_in_hse06_ev": 0.56}, {"from_charge": "0", "to_charge": "+1", "above_valence_edge_in_hse06_ev": 2.92, "below_conduction_edge_in_hse06_ev": 2.43}, {"from_charge": "−1", "to_charge": "0", "above_valence_edge_in_hse06_ev": 3.73, "below_conduction_edge_in_hse06_ev": 1.62}], "u_by_charge_in_hse06_ev": {"0": 0.72}, "states_in_hse06": [{"charge": "+1", "unpaired_electrons": 0, "lowest_of_the_charges_tried_at_fermi_levels": "below 3.88 eV", "formation_energy_in_r2scan_ev": -0.06, "correction_included_in_hse06_ev": 0.08, "bonds_of_the_added_Nb": "O at 1.96, O at 1.96, O at 2.00, O at 2.01, O at 2.03, O at 2.11, O at 2.35 Å", "unpaired_electrons_tried_in_either_method": [0], "starts": {"HSE06": 1, "r²SCAN": 7}, "largest_force_ev_per_angstrom": 0.029, "relaxed_positions_of_atoms_that_moved_over_0.15_angstrom": {"O5": [4.34, 3.51, 3.52], "O7": [7.98, 9.37, 9.58], "O32": [1.8, 2.45, 4.16], "O38": [8.0, 9.7, 7.18], "O46": [9.66, 8.07, 6.19], "Zr80": [9.84, 9.03, 8.11]}}, {"charge": "0", "unpaired_electrons": 1, "carriers": "on or beside the defect", "lowest_of_the_charges_tried_at_fermi_levels": "above 3.88 eV and below 4.60 eV", "formation_energy_in_r2scan_ev": 3.19, "bonds_of_the_added_Nb": "O at 2.03, O at 2.04, O at 2.06, O at 2.08, O at 2.13, O at 2.14, O at 2.36 Å", "atoms_with_most_spin": [{"atom": "Nb108", "spin": 0.73}], "unpaired_electrons_tried_in_either_method": [1], "starts": {"HSE06": 2, "r²SCAN": 8}, "largest_force_ev_per_angstrom": 0.007, "relaxed_positions_of_atoms_that_moved_over_0.15_angstrom": {"O32": [1.79, 2.46, 4.2]}}, {"charge": "−1", "unpaired_electrons": 2, "carriers": "on or beside the defect", "lowest_of_the_charges_tried_at_fermi_levels": "above 4.60 eV", "formation_energy_in_r2scan_ev": 7.0, "correction_included_in_hse06_ev": 0.08, "bonds_of_the_added_Nb": "O at 2.07, O at 2.09, O at 2.14, O at 2.17, O at 2.18, O at 2.20, O at 2.40 Å", "atoms_with_most_spin": [{"atom": "Nb108", "spin": 1.38}], "other_minima": [{"uncorrected_energy_over_this_in_hse06_ev": 0.34, "unpaired_electrons": 0}], "unpaired_electrons_tried_in_either_method": [0, 2], "starts": {"HSE06": 2, "r²SCAN": 10}, "largest_force_ev_per_angstrom": 0.007}]}